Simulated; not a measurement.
{"title": "Selective deposition: WF₆ [tungsten hexafluoride] on a layer of the inhibitor SiMe₂(NMe₂)₂ [bis(dimethylamino)dimethylsilane] on amorphous SiO₂ with 4.1 OH per nm²", "layer": {"each_molecule_binds_by": "SiMe₂(NMe₂)₂ + H* → SiC₄H₁₂N* + C₂H₇N", "molecules_in_the_full_cell": 3, "molecules_per_nm2": 2.1, "note": "The layer is taken as given here, whether or not it would form and last at a process's temperature."}, "notation": "A star marks what is bound to the surface, and an inhibitor's group is written as its formula in square brackets.", "series": [{"series": "Selective deposition: WF₆ [tungsten hexafluoride] on a layer of SiMe₂(NMe₂)₂ [bis(dimethylamino)dimethylsilane] on each surface", "what_changes": "the surface"}, {"series": "Selective deposition: each precursor on a layer of SiMe₂(NMe₂)₂ [bis(dimethylamino)dimethylsilane] on amorphous SiO₂ with 4.1 OH per nm²", "what_changes": "the precursor"}, {"series": "Selective deposition: WF₆ [tungsten hexafluoride] on a layer of each inhibitor on amorphous SiO₂ with 4.1 OH per nm²", "what_changes": "the inhibitor"}], "method": {"slab": "The slab was cut from a glass that the learned potential PET-MAD-S 1.6 quenched from the melt, and that r²SCAN+rVV10 relaxed to zero stress. Its lower part is held, and the cut bonds there are capped with H or OH. That potential chose which silanols to condense, and annealed the top, and r²SCAN+rVV10 then chose among several forms. Learned potentials proposed the layer's packing. For this record DFT relaxed all but the 34 held atoms of the slab's 152 (Si₃₂C₁₂H₄₅N₃O₆₀), in a periodic cell of 12.05 by 12.04 Å at 91° (1.45 nm²) that is 27.5 Å high. Those atoms and that height are the full layer's.", "dft": "Plane-wave PAW DFT, with a cutoff of 570 eV (around which the plane waves fade out), the Γ point alone, Gaussian smearing of 0.01 eV and a dipole correction. Each gas is one molecule in a box, at the same cutoff. Structures were converged on r²SCAN+rVV10's own forces, to 0.05 eV/Å, or at worst 0.1, unless a doubt says otherwise, by our optimiser, in which a learned potential only chooses the next point. Each energy is then a single point with a search for lower electronic states, magnetic ones included. The values in HSE06-D3(BJ), optB88-vdW and rev-vdW-DF2 are such single points on r²SCAN+rVV10's structures, and not those methods' own minima or saddles.", "search": "The structures were proposed by the potential PET-MAD (PET-MAD-S 1.6, learned from r²SCAN without spin), with D3(BJ) added. For binding, the whole precursor was dropped on the layer from up to 32 starts, and the lowest were briefly annealed with the layer. A reaction's own start counts as bound too, unless the potential's way in to it has a hump that would hinder it. A lower start behind such a hump is noted, or listed as a reaction if it binds by over 1.8 eV. Each search's energies count from the lowest, in DFT, of a few forms of the layer alone, among them any lower one that it had itself made. These reactions were searched, unless a note says otherwise: the sort that is fastest on the clean face and up to two others, at the roomiest places that the layer leaves, and the likeliest of a few sorts of attack on the inhibitor. For each, the precursor was lowered into the layer from up to 32 starts, held with its bonds half made, and annealed. The lowest structures were climbed to saddles, or scanned along those bonds. Where the top was low, the precursor was also drawn back out by stages, to look for a higher point on its way in. DFT then converged the best path's top and its products, but didn't follow the path between them. A saddle has a negative curvature in DFT along the reacting bonds, and may have soft unstable motions besides. Where none was reached, the top is a structure that springs held, without the springs' energy, which can lie above or below the true saddle. Where the way in has a top too, the values are for the one whose free energy at 500 K is estimated to be higher, and each rate takes whichever is higher by its own method and temperature. A second learned potential also annealed some of the best structures, and its structure is used where DFT found that clearly lower. A lower pose or path, or another reaction altogether, may exist.", "states": "All of these are r²SCAN+rVV10's, unless a key names another method. An atom's number is its place in the cell, and a bonded neighbour is any atom within about 1.3 times the sum of the covalent radii, which at a saddle can be a mere contact. Energies count from the surface before the step, with any arriving gas far away. A slab's gap and edges are those of the whole thin slab at its k-points, surface states and underside included, so they aren't the material's own. The dipole is the whole cell's, and is positive where its positive end is on top. The room above a site is the mean distance to the inhibitors' nearest heavy atom from points 1.5, 3 and 4.5 Å above it, each counted up to 6 Å. Positions are those of the precursor and the atoms that hold it, with the vacuum along +z.", "rates": "Rates are by transition-state theory, from each named method's energies on r²SCAN+rVV10's structures, with a value for each temperature. The spread is the range of the methods' logarithms. rev-vdW-DF2 and optB88-vdW are close kin, so their agreement shows little. Gases are ideal, with their translation, rigid rotation, symmetry number and spin. Calculated vibrations are r²SCAN+rVV10's harmonic ones, of the whole molecule and of the surface's light atoms that it engages. A small imaginary one counts as real, and any under 50 cm⁻¹ is raised to that. Vibrations from the clean face are r²SCAN+rVV10's harmonic ones for the same sort of state without the inhibitor, so they leave out any entropy that crowding takes. Estimated vibrations come from a rule of ours, which turns a gas's rigid motions into soft vibrations and is fitted to calculated ones, so their prefactors are only typical ones. On 919 calculated states, most of them outside that fit, it misses the free energy's thermal part by 12% on average (about 13-fold in a rate at 280 °C), and by far more with bulky ligands, so it's shifted to match a like calculated state where there is one. Every site is taken to cover 0.2 nm², to match the calculated one, to ignore its neighbours and to trap each molecule that strikes it while it's empty. Desorption follows from that by detailed balance. “At once” marks a constant over kT/h, about 10¹³ s⁻¹, where this theory fails and no spread is given. A reaction's rate is how fast an unreacted site is converted for good, if that were its only reaction. A product can fall back until its by-product leaves, or until a further step uses it up, which is assumed to take a second. Only the time that a site spends unreacted is counted, so a rate can exceed that step's. The rate includes the wait for a molecule, so it can't exceed the collisions, and methods that all reach that limit may still differ on the barrier. Tunnelling, other conformers and a weakly bound molecule's free gliding are left out, so the spread isn't the whole error. These are single steps on an ideal face, and not rates of growth."}, "known_errors": ["This method's transition states missed our check against measurements: r²SCAN+rVV10 put 18 of 19, mostly of small molecules on silicon and metals, lower against the gas than experiments do, and was off by 0.38 eV on average (76% of their mean size, or 3.7 decades in a rate at 250 °C), and rev-vdW-DF2 by 0.30 eV (59%). A second check judged r²SCAN+rVV10's mean errors by pass marks that we fixed beforehand. Its measurements are mostly of small molecules, and its desorptions mostly of weakly bound ones, near 200 K. The 55 free-energy barriers to desorption from metals were 22% off, mostly too high, which passes, but is no better than guessing one value for all (rev-vdW-DF2 was 30% off, mostly too low, and misses). Without Au and Ag r²SCAN+rVV10's error is 32%, which would miss. The 31 on bare oxides and graphite were 18% off, which passes (rev-vdW-DF2 was 29% off, and misses). The 20 prefactors of desorption were 1.5 decades off, mostly too high, which only just passes, but is no better than guessing one value for all. The 16 free-energy barriers to a first reaction on metals were 26% off, mostly too low, which misses (rev-vdW-DF2 was 26% off, mostly too low, and misses). The 14 free-energy barriers to a layer's decomposition on metals were 51% off, mostly too high, which misses, and is no better than guessing one value for all (rev-vdW-DF2 was 50% off, and misses). The worst was four times too high, in a perfect layer that left its fragments no free site, and 3 more layers gave no value. The 10 chances that a precursor reacts at a collision were 4.2 decades off, too high in 8, which misses, and is no better than guessing one value for all (rev-vdW-DF2 was 4.0 decades off, too high in 8, and misses). About half of those references are our estimates from the dose that saturates a face, whereas the calculation is for its best site. The 12 chances that H₂ or CH₄ reacts at a collision with a metal were 1.6 decades off, too high in 12, which passes (rev-vdW-DF2 was 1.0 decades off, too high in 10, and passes). The 43 full layers' densities were 27% off, which misses. On metals the outcome was right for 42 of 43 molecules that react on heating, and 18 of 27 that leave whole, which misses. Another 5 of its slowest cases hadn't ended. No rate was checked for a precursor of Mo, Ru or Hf, on a native oxide, or for any precursor on a layer.", "The layer is one packing in a small periodic cell, on an ideal slab, and a missing molecule repeats in every cell. A real layer has a range of gaps, and boundaries and dirt, and can spread aside to make room. A co-reactant can also change it, as by hydrolysing a silane's remaining ligands. So these numbers don't say whether a real film grows. No barrier in a layer has been checked against a measurement.", "Forty cases on layers were searched again, from another seed and with twice the effort. In r²SCAN+rVV10, 76 bound states moved by 0.06 eV on average (5% of the binding), and three were lower by 0.2 to 0.9 eV. 126 reactions' tops moved by 0.15 eV (13% of their mean distance from the gas's level): 12 were lower by 0.2 to 1.3 eV, and 14 higher by 0.2 to 1.0. So the fastest rate at 250 °C moved over a hundredfold on 17 of 75 faces. Both searches share their potentials and their rules for sites, and can miss the same path.", "Outside the rates, energies are electronic ones, extrapolated to no smearing, with no zero-point, thermal or entropy terms and no spin–orbit coupling. They hold for this slab and coverage, and the slab's size wasn't varied for this case.", "These are calculated steps on ideal slabs, and no forecast of whether or where a film grows, even where the methods agree. A rule that we built on such steps called 22 of 50 published cases of selective deposition rightly (44%), where always saying “no selectivity” gets 25.", "The SiO₂ slab isn't in its lowest form. The values here count from the slab as it was prepared, unless they say otherwise."], "doubts": ["This is one patch of 1.5 nm² of one glass, whose sites differ from each other and from other patches'. It has strained small rings, and hollows about 5 Å deep."], "on_the_full_layer": {"the_layer_alone": {"room_above_the_roomiest_site_Å": 3.6, "gap_eV": {"r²SCAN+rVV10": 3.87, "HSE06-D3(BJ)": 4.78}, "band_edges_from_the_vacuum_eV": {"r²SCAN+rVV10": {"highest_filled": -5.0, "lowest_empty": -1.13}, "HSE06-D3(BJ)": {"highest_filled": -5.66, "lowest_empty": -0.88}}, "dipole_e_Å": 0.12}, "binding": {"value": {"quantity": "adsorption energy of the whole precursor, which is negative where it binds", "eV": {"r²SCAN+rVV10": -0.44, "HSE06-D3(BJ)": -0.46, "optB88-vdW": -0.57, "rev-vdW-DF2": -0.36}, "agreement": "The slab's 4 methods with dispersion agree on the sign, and span 0.21 eV, or 48% of r²SCAN+rVV10's value."}, "held_by": "no bond or hydrogen bond, going by distances", "shortest_distances_Å": {"its F to the face's Si": 3.15}, "height_of_its_W_above_the_undisturbed_layer's_highest_heavy_atom_Å": 0.1, "bader_charge_of_the_bound_molecule_e": -0.08}, "reactions": [{"sort": "exchange of its F with the face's O–H", "equation": "O–H* + WF₆ → O–WF₅* + HF", "outcome": "DFT converged a saddle, which in the learned potential leads from the whole precursor to the products. On the way in between the inhibitors, the potential found no hump that lay above both its own top of the reaction and a level 1.1 eV under the gas.", "values": [{"quantity": "energy of the saddle, from the layer and the gas apart", "eV": {"r²SCAN+rVV10": 0.6, "HSE06-D3(BJ)": 0.91, "optB88-vdW": 0.79, "rev-vdW-DF2": 1.02}, "agreement": "The slab's 4 methods with dispersion agree on the sign, and span 0.42 eV, or 70% of r²SCAN+rVV10's value."}, {"quantity": "barrier, from the bound precursor to the saddle", "eV": {"r²SCAN+rVV10": 1.04, "HSE06-D3(BJ)": 1.37, "optB88-vdW": 1.36, "rev-vdW-DF2": 1.38}, "agreement": "The slab's 4 methods with dispersion span 0.34 eV, or 33% of r²SCAN+rVV10's value."}, {"quantity": "that top less the same reaction's on the clean face, each from its own reactants apart, in its own cell and at its own best site, which needn't be the same one", "eV": {"r²SCAN+rVV10": 0.65, "HSE06-D3(BJ)": 0.83, "optB88-vdW": 0.69, "rev-vdW-DF2": 0.82}, "agreement": "The slab's 4 methods with dispersion agree on the sign, and span 0.18 eV, or 28% of r²SCAN+rVV10's value."}, {"quantity": "reaction energy with all the products on the surface, from the layer and the gas apart", "eV": {"r²SCAN+rVV10": -0.02, "HSE06-D3(BJ)": 0.29, "optB88-vdW": 0.14, "rev-vdW-DF2": 0.38}, "agreement": "The slab's 4 methods with dispersion lie on both sides of zero, and span 0.40 eV."}, {"quantity": "reaction energy with its last product in the gas, from the layer and the gas apart", "eV": {"r²SCAN+rVV10": 0.17, "HSE06-D3(BJ)": 0.33, "optB88-vdW": 0.24, "rev-vdW-DF2": 0.42}, "agreement": "The slab's 4 methods with dispersion agree on the sign, and span 0.25 eV, or 147% of r²SCAN+rVV10's value."}], "states": [{"state": "the reaction's top", "energy_eV": 0.6, "lengths_Å": {"H95–F155": 1.19, "W153–O96": 1.98, "O94–H95": 1.18, "H97–O94": 1.01, "W153–F155": 2.14, "O96–H97": 1.54}, "height_of_its_W_above_the_undisturbed_layer's_highest_heavy_atom_Å": -0.8, "bonded_neighbours_Å": {"O94": "H97 1.01, H95 1.18, Si72 1.68", "H95": "O94 1.18, F155 1.19", "O96": "Si74 1.63, W153 1.98", "H97": "O94 1.01", "W153": "F158 1.84, F156 1.85, F157 1.86, F154 1.86, F159 1.87, F155 2.14, O96 1.98", "F155": "H95 1.19, W153 2.14"}, "bader_charges_e": {"O94": -1.43, "H95": 0.7, "O96": -1.42, "H97": 0.64, "W153": 3.44, "F155": -0.71}, "gap_eV": {"r²SCAN+rVV10": 0.82, "HSE06-D3(BJ)": 1.79}, "dipole_e_Å": -0.47}, {"state": "the products on the surface", "energy_eV": -0.02, "lengths_Å": {"H95–F155": 0.95, "W153–O96": 1.91, "O94–H95": 1.66, "H97–O94": 0.97, "W153–F155": 3.15, "O96–H97": 3.31}, "height_of_its_W_above_the_undisturbed_layer's_highest_heavy_atom_Å": -0.7, "bonded_neighbours_Å": {"O94": "H97 0.97, Si72 1.64", "H95": "F155 0.95", "O96": "Si74 1.62, W153 1.91", "H97": "O94 0.97", "W153": "F156 1.86, F158 1.87, F157 1.87, F154 1.87, F159 1.88, O96 1.91, N127 2.47", "F155": "H95 0.95"}, "bader_charges_e": {"O94": -1.46, "H95": 0.74, "O96": -1.4, "H97": 0.63, "W153": 3.38, "F155": -0.78}, "gap_eV": {"r²SCAN+rVV10": 1.13, "HSE06-D3(BJ)": 2.09}, "dipole_e_Å": -0.57}, {"state": "the surface without what leaves", "energy_eV": 0.17, "lengths_Å": {"W153–O96": 1.85, "H97–O94": 0.97, "O96–H97": 2.91}, "height_of_its_W_above_the_undisturbed_layer's_highest_heavy_atom_Å": -0.8, "bonded_neighbours_Å": {"O94": "H97 0.97, Si72 1.63", "O96": "Si74 1.63, W153 1.85", "H97": "O94 0.97", "W153": "O96 1.85, F154 1.87, F159 1.88, F157 1.88, F158 1.89, F156 1.90, N127 2.45"}, "bader_charges_e": {"O94": -1.45, "O96": -1.35, "H97": 0.63, "W153": 3.37}, "gap_eV": {"r²SCAN+rVV10": 1.1, "HSE06-D3(BJ)": 2.06}, "dipole_e_Å": -0.21}], "positions_Å": {"the reaction's top": "Si72 8.40 5.98 14.63; Si74 7.38 1.78 14.82; O94 8.99 4.44 14.96; H95 9.60 3.99 15.86; O96 7.42 2.84 16.05; H97 8.18 3.90 15.23; W153 8.09 2.80 17.91; F154 7.24 3.41 19.46; F155 9.82 3.20 16.72; F156 8.17 4.64 17.65; F157 6.58 1.73 18.06; F158 9.49 2.77 19.11; F159 8.79 1.12 17.52"}}, {"sort": "scission of its W–F bond", "equation": "WF₆ → WF₅* + F*", "outcome": "DFT converged a saddle. On the way in between the inhibitors, the potential found no hump that lay above both its own top of the reaction and a level 1.1 eV under the gas.", "doubts": ["Some of these results are doubtful; see the notes after them."], "values": [{"quantity": "energy of the saddle, from the layer and the gas apart", "eV": {"r²SCAN+rVV10": 1.05, "HSE06-D3(BJ)": 1.28, "optB88-vdW": 1.09, "rev-vdW-DF2": 1.37}, "agreement": "The slab's 4 methods with dispersion agree on the sign, and span 0.32 eV, or 30% of r²SCAN+rVV10's value."}, {"quantity": "barrier, from the bound precursor to the saddle", "eV": {"r²SCAN+rVV10": 1.49, "HSE06-D3(BJ)": 1.74, "optB88-vdW": 1.66, "rev-vdW-DF2": 1.73}, "agreement": "The slab's 4 methods with dispersion span 0.25 eV, or 17% of r²SCAN+rVV10's value."}, {"quantity": "that top less the same reaction's on the clean face, each from its own reactants apart, in its own cell and at its own best site, which needn't be the same one", "eV": {"r²SCAN+rVV10": 0.77, "HSE06-D3(BJ)": 0.85, "optB88-vdW": 0.7, "rev-vdW-DF2": 0.83}, "agreement": "The slab's 4 methods with dispersion agree on the sign, and span 0.15 eV, or 19% of r²SCAN+rVV10's value."}, {"quantity": "reaction energy with all the products on the surface, from the layer and the gas apart", "eV": {"r²SCAN+rVV10": -0.7, "HSE06-D3(BJ)": -0.71, "optB88-vdW": -0.77, "rev-vdW-DF2": -0.55}, "agreement": "The slab's 4 methods with dispersion agree on the sign, and span 0.22 eV, or 31% of r²SCAN+rVV10's value."}], "states": [{"state": "the reaction's top", "energy_eV": 1.05, "lengths_Å": {"W153–O90": 1.96, "F155–Si69": 1.69, "W153–F155": 2.17, "O90–Si69": 2.34}, "height_of_its_W_above_the_undisturbed_layer's_highest_heavy_atom_Å": -1.9, "bonded_neighbours_Å": {"Si69": "O76 1.60, O77 1.62, O58 1.64, F155 1.69", "O90": "H91 0.97, W153 1.96", "W153": "F159 1.84, F156 1.85, F157 1.85, F154 1.86, F158 1.87, F155 2.17, O90 1.96", "F155": "Si69 1.69, W153 2.17"}, "bader_charges_e": {"Si69": 3.34, "O90": -1.17, "W153": 3.44, "F155": -0.82}, "gap_eV": {"r²SCAN+rVV10": 0.7, "HSE06-D3(BJ)": 1.66}, "dipole_e_Å": -0.12}, {"state": "the products on the surface", "energy_eV": -0.7, "lengths_Å": {"W153–O90": 1.8, "F155–Si69": 1.57, "W153–F155": 3.47, "O90–Si69": 4.36}, "height_of_its_W_above_the_undisturbed_layer's_highest_heavy_atom_Å": -0.6, "bonded_neighbours_Å": {"Si69": "F155 1.57, O76 1.60, O77 1.60, O58 1.64", "O90": "H91 1.00, W153 1.80", "W153": "O90 1.80, F158 1.85, F156 1.86, F159 1.86, F157 1.86, F154 1.87", "F155": "Si69 1.57"}, "bader_charges_e": {"Si69": 3.36, "O90": -1.11, "W153": 3.45, "F155": -0.86}, "gap_eV": {"r²SCAN+rVV10": 0.89, "HSE06-D3(BJ)": 1.87}, "dipole_e_Å": -0.32}], "notes_on_the_results": {"doubts": ["Its saddle wasn't followed down to the reactants and the products.", "Its product is a neutral WHOF₅ with no bond to the face or the layer, which could desorb. That wasn't calculated, so its rate isn't that of anything's staying, and leaves out any escape before that product falls back.", "The search drew one of the face's own O atoms 2.0 Å up in the products, and the energies include that. No barrier to that was calculated."]}}, {"sort": "an attack across the Si–O bond that anchors the inhibitor", "equation": "O–[C₄H₁₂NSi]* + WF₆ → O–WF₅* + [C₄H₁₂NSi]F"}], "rates": {"celsius": [250, 400, 550], "gas_pressure_Pa": 10, "log10_collisions_with_a_site_per_second": [4.1, 4.1, 4.0], "the_whole_molecule": {"vibrations": "estimated", "entropy_of_adsorption_J_per_mol_K_at_400_C_and_1_bar": -146, "desorption": {"log10_rate_constant_per_second": {"r²SCAN+rVV10": [12.7, "at once", "at once"], "rev-vdW-DF2": ["at once", "at once", "at once"], "optB88-vdW": [11.3, 12.3, 12.8], "HSE06-D3(BJ)": [12.4, 13.1, "at once"]}}, "log10_share_of_sites_taken_if_it_did_not_react": {"r²SCAN+rVV10": [-8.5, -9.2, -9.7], "rev-vdW-DF2": [-9.3, -9.8, -10.1], "optB88-vdW": [-7.2, -8.2, -8.8], "HSE06-D3(BJ)": [-8.3, -9.1, -9.5], "spread": [2.1, 1.6, 1.3]}}, "reactions": [{"equation": "O–H* + WF₆ → O–WF₅* + HF", "vibrations": "calculated and from the clean face and estimated", "over_its_transition_state_from_the_bound_molecule": {"log10_prefactor_per_second_at_400_C": 10.5, "arrhenius_activation_energy_eV_at_400_C": {"r²SCAN+rVV10": 0.97, "rev-vdW-DF2": 1.3, "optB88-vdW": 1.29, "HSE06-D3(BJ)": 1.3}, "log10_rate_constant_per_second": {"r²SCAN+rVV10": [1.2, 3.3, 4.6], "rev-vdW-DF2": [-2.0, 0.8, 2.5], "optB88-vdW": [-1.9, 0.9, 2.6], "HSE06-D3(BJ)": [-2.0, 0.8, 2.6], "spread": [3.2, 2.5, 2.1]}}, "log10_reverse_rate_constant_per_second": {"r²SCAN+rVV10": [5.2, 6.4, 7.2], "rev-vdW-DF2": [5.1, 6.3, 7.1], "optB88-vdW": [4.9, 6.2, 7.0], "HSE06-D3(BJ)": [5.2, 6.4, 7.2], "spread": [0.3, 0.2, 0.2]}, "desorption_of_its_by_product": "at once", "log10_chance_that_a_colliding_molecule_reacts_before_it_leaves": {"r²SCAN+rVV10": [-11.4, -10.0, -9.1], "rev-vdW-DF2": [-15.4, -13.1, -11.6], "optB88-vdW": [-13.3, -11.4, -10.2], "HSE06-D3(BJ)": [-14.4, -12.3, -11.0], "spread": [4.0, 3.1, 2.5]}, "log10_rate_per_site_per_second_if_it_were_the_only_reaction": {"r²SCAN+rVV10": [-7.3, -6.0, -5.1], "rev-vdW-DF2": [-11.3, -9.1, -7.6], "optB88-vdW": [-9.1, -7.4, -6.2], "HSE06-D3(BJ)": [-10.3, -8.3, -7.0], "spread": [4.0, 3.1, 2.5]}}, {"equation": "WF₆ → WF₅* + F*", "note": "By r²SCAN+rVV10 at 550 °C its product mostly falls back, so its rate rests on the assumed further step, and would be higher if that is quicker.", "vibrations": "estimated", "over_its_transition_state_from_the_bound_molecule": {"log10_prefactor_per_second_at_400_C": 10.6, "log10_rate_constant_per_second": {"r²SCAN+rVV10": [-2.8, 0.2, 2.1], "rev-vdW-DF2": [-5.1, -1.6, 0.6], "optB88-vdW": [-4.5, -1.1, 1.0], "HSE06-D3(BJ)": [-5.2, -1.7, 0.5], "spread": [2.4, 1.9, 1.6]}}, "log10_rate_per_site_per_second_if_it_were_the_only_reaction": {"r²SCAN+rVV10": [-11.3, -9.2, -9.8], "rev-vdW-DF2": [-14.4, -11.4, -10.7], "optB88-vdW": [-11.7, -9.4, -9.3], "HSE06-D3(BJ)": [-13.5, -10.8, -9.7], "spread": [3.1, 2.2, 1.4]}}, {"equation": "O–[C₄H₁₂NSi]* + WF₆ → O–WF₅* + [C₄H₁₂NSi]F, where the inhibitor's group is in square brackets", "vibrations": "estimated", "over_its_transition_state_from_the_bound_molecule": {"log10_prefactor_per_second_at_400_C": 10.5, "log10_rate_constant_per_second": {"r²SCAN+rVV10": [-3.9, -0.7, 1.4], "rev-vdW-DF2": [-5.3, -1.7, 0.5], "optB88-vdW": [-5.5, -1.9, 0.3], "HSE06-D3(BJ)": [-7.1, -3.1, -0.6], "spread": [3.2, 2.4, 2.0]}}, "log10_rate_per_site_per_second_if_it_were_the_only_reaction": {"r²SCAN+rVV10": [-12.4, -9.9, -8.3], "rev-vdW-DF2": [-14.5, -11.6, -9.6], "optB88-vdW": [-12.7, -10.1, -8.5], "HSE06-D3(BJ)": [-15.3, -12.2, -10.2], "spread": [2.9, 2.3, 1.9]}}]}}, "on_the_layer_with_one_molecule_missing": {"the_layer_alone": {"room_above_the_roomiest_site_Å": 5.0, "gap_eV": {"r²SCAN+rVV10": 3.87, "HSE06-D3(BJ)": 4.79}, "band_edges_from_the_vacuum_eV": {"r²SCAN+rVV10": {"highest_filled": -5.25, "lowest_empty": -1.39}, "HSE06-D3(BJ)": {"highest_filled": -5.95, "lowest_empty": -1.16}}, "dipole_e_Å": -0.1}, "binding": {"value": {"quantity": "adsorption energy of the whole precursor, which is negative where it binds", "eV": {"r²SCAN+rVV10": -0.45, "HSE06-D3(BJ)": -0.53, "optB88-vdW": -0.58, "rev-vdW-DF2": -0.32}, "agreement": "The slab's 4 methods with dispersion agree on the sign, and span 0.26 eV, or 58% of r²SCAN+rVV10's value."}, "held_by": "no bond or hydrogen bond, going by distances", "shortest_distances_Å": {"its F to the face's H": 2.44}, "height_of_its_W_above_the_undisturbed_layer's_highest_heavy_atom_Å": -1.2, "bader_charge_of_the_bound_molecule_e": -0.03, "notes_on_the_results": {"doubts": ["The search met a form of the layer that lies 0.30 eV below the one that it was given, and its energies count from that."]}}, "reactions": [{"sort": "exchange of its F with the face's O–H", "equation": "O–H* + WF₆ → O–WF₅* + HF", "outcome": "DFT converged a saddle, which in the learned potential leads from the whole precursor to the products. On the way in between the inhibitors, the potential found no hump that lay above both its own top of the reaction and a level 1.1 eV under the gas.", "values": [{"quantity": "energy of the saddle, from the layer and the gas apart", "eV": {"r²SCAN+rVV10": 0.41, "HSE06-D3(BJ)": 0.6, "optB88-vdW": 0.58, "rev-vdW-DF2": 0.79}, "agreement": "The slab's 4 methods with dispersion agree on the sign, and span 0.38 eV, or 93% of r²SCAN+rVV10's value."}, {"quantity": "barrier, from the bound precursor to the saddle", "eV": {"r²SCAN+rVV10": 0.86, "HSE06-D3(BJ)": 1.13, "optB88-vdW": 1.17, "rev-vdW-DF2": 1.11}, "agreement": "The slab's 4 methods with dispersion span 0.31 eV, or 36% of r²SCAN+rVV10's value."}, {"quantity": "that top less the same reaction's on the clean face, each from its own reactants apart, in its own cell and at its own best site, which needn't be the same one", "eV": {"r²SCAN+rVV10": 0.45, "HSE06-D3(BJ)": 0.51, "optB88-vdW": 0.48, "rev-vdW-DF2": 0.59}, "agreement": "The slab's 4 methods with dispersion agree on the sign, and span 0.14 eV, or 31% of r²SCAN+rVV10's value."}, {"quantity": "reaction energy with all the products on the surface, from the layer and the gas apart", "eV": {"r²SCAN+rVV10": 0.15, "HSE06-D3(BJ)": 0.35, "optB88-vdW": 0.28, "rev-vdW-DF2": 0.52}, "agreement": "The slab's 4 methods with dispersion agree on the sign, and span 0.37 eV, or 247% of r²SCAN+rVV10's value."}, {"quantity": "reaction energy with its last product in the gas, from the layer and the gas apart", "eV": {"r²SCAN+rVV10": 0.41, "HSE06-D3(BJ)": 0.32, "optB88-vdW": 0.33, "rev-vdW-DF2": 0.54}, "agreement": "The slab's 4 methods with dispersion agree on the sign, and span 0.22 eV, or 54% of r²SCAN+rVV10's value."}], "states": [{"state": "the reaction's top", "energy_eV": 0.41, "lengths_Å": {"H96–F137": 1.19, "W136–O97": 1.94, "O95–H96": 1.17, "H98–O95": 1.0, "W136–F137": 2.16, "O97–H98": 1.64}, "height_of_its_W_above_the_undisturbed_layer's_highest_heavy_atom_Å": -1.0, "bonded_neighbours_Å": {"O95": "H98 1.00, H96 1.17, Si72 1.68", "H96": "O95 1.17, F137 1.19", "O97": "Si74 1.63, W136 1.94", "H98": "O95 1.00", "W136": "F142 1.85, F138 1.86, F140 1.86, F139 1.87, F141 1.87, F137 2.16, O97 1.94", "F137": "H96 1.19, W136 2.16"}, "bader_charges_e": {"O95": -1.43, "H96": 0.7, "O97": -1.41, "H98": 0.65, "W136": 3.44, "F137": -0.72}, "gap_eV": {"r²SCAN+rVV10": 0.75, "HSE06-D3(BJ)": 1.7}, "dipole_e_Å": -0.6}, {"state": "the products on the surface", "energy_eV": 0.15, "lengths_Å": {"H96–F137": 1.03, "W136–O97": 1.88, "O95–H96": 1.36, "H98–O95": 0.97, "W136–F137": 2.34, "O97–H98": 3.29}, "height_of_its_W_above_the_undisturbed_layer's_highest_heavy_atom_Å": -1.1, "bonded_neighbours_Å": {"O95": "H98 0.97, Si72 1.67", "H96": "F137 1.03", "O97": "Si74 1.62, W136 1.88", "H98": "O95 0.97", "W136": "F142 1.85, F138 1.86, F140 1.86, F139 1.87, F141 1.87, F137 2.34, O97 1.88", "F137": "H96 1.03, W136 2.34"}, "bader_charges_e": {"O95": -1.44, "H96": 0.73, "O97": -1.36, "H98": 0.64, "W136": 3.43, "F137": -0.76}, "gap_eV": {"r²SCAN+rVV10": 0.81, "HSE06-D3(BJ)": 1.74}, "dipole_e_Å": -0.78}, {"state": "the surface without what leaves", "energy_eV": 0.41, "lengths_Å": {"W136–O97": 1.84, "H98–O95": 0.96, "O97–H98": 3.4}, "height_of_its_W_above_the_undisturbed_layer's_highest_heavy_atom_Å": -1.1, "bonded_neighbours_Å": {"O95": "H98 0.96, Si72 1.63", "O97": "Si74 1.65, W136 1.84", "H98": "O95 0.96", "W136": "F139 1.84, F140 1.84, F138 1.85, F142 1.86, F141 1.86, O97 1.84"}, "bader_charges_e": {"O95": -1.44, "O97": -1.31, "H98": 0.61, "W136": 3.44}, "gap_eV": {"r²SCAN+rVV10": 0.56, "HSE06-D3(BJ)": 1.39}, "dipole_e_Å": -0.53}], "positions_Å": {"the reaction's top": "Si72 8.39 6.07 14.67; Si74 7.44 1.72 14.83; O95 8.85 4.51 15.07; H96 9.53 4.04 15.90; O97 7.49 2.67 16.15; H98 8.05 3.98 15.33; W136 8.21 2.61 17.95; F137 9.87 3.25 16.72; F138 6.94 1.27 18.10; F139 8.05 4.46 17.72; F140 7.23 3.09 19.46; F141 9.22 1.09 17.56; F142 9.60 2.82 19.16"}, "notes_on_the_results": {"doubts": ["The search met a form of the layer that lies 0.30 eV below the one that it was given, and its energies count from that."]}}, {"sort": "scission of its W–F bond", "equation": "WF₆ → WF₅* + F*", "outcome": "DFT converged a saddle, which in the learned potential leads from the whole precursor to the products. On the way in between the inhibitors, the potential found no hump that lay above both its own top of the reaction and a level 1.1 eV under the gas.", "doubts": ["Some of these results are doubtful; see the notes after them."], "values": [{"quantity": "energy of the saddle, from the layer and the gas apart", "eV": {"r²SCAN+rVV10": 1.25, "HSE06-D3(BJ)": 1.4, "optB88-vdW": 1.23, "rev-vdW-DF2": 1.54}, "agreement": "The slab's 4 methods with dispersion agree on the sign, and span 0.31 eV, or 25% of r²SCAN+rVV10's value."}, {"quantity": "barrier, from the bound precursor to the saddle", "eV": {"r²SCAN+rVV10": 1.7, "HSE06-D3(BJ)": 1.93, "optB88-vdW": 1.81, "rev-vdW-DF2": 1.86}, "agreement": "The slab's 4 methods with dispersion span 0.23 eV, or 14% of r²SCAN+rVV10's value."}, {"quantity": "that top less the same reaction's on the clean face, each from its own reactants apart, in its own cell and at its own best site, which needn't be the same one", "eV": {"r²SCAN+rVV10": 0.97, "HSE06-D3(BJ)": 0.97, "optB88-vdW": 0.84, "rev-vdW-DF2": 1.0}, "agreement": "The slab's 4 methods with dispersion agree on the sign, and span 0.16 eV, or 16% of r²SCAN+rVV10's value."}, {"quantity": "reaction energy with all the products on the surface, from the layer and the gas apart", "eV": {"r²SCAN+rVV10": -0.84, "HSE06-D3(BJ)": -0.97, "optB88-vdW": -0.97, "rev-vdW-DF2": -0.72}, "agreement": "The slab's 4 methods with dispersion agree on the sign, and span 0.25 eV, or 30% of r²SCAN+rVV10's value."}], "states": [{"state": "the reaction's top", "energy_eV": 1.25, "lengths_Å": {"W136–O90": 1.93, "F138–Si69": 1.68, "W136–F138": 2.26, "O90–Si69": 2.35}, "height_of_its_W_above_the_undisturbed_layer's_highest_heavy_atom_Å": -2.4, "bonded_neighbours_Å": {"Si69": "O76 1.60, O77 1.61, O58 1.65, F138 1.68", "O90": "H91 0.97, W136 1.93", "W136": "F141 1.85, F142 1.85, F140 1.85, F137 1.86, F139 1.87, F138 2.26, O90 1.93", "F138": "Si69 1.68, W136 2.26"}, "bader_charges_e": {"Si69": 3.34, "O90": -1.16, "W136": 3.44, "F138": -0.83}, "gap_eV": {"r²SCAN+rVV10": 0.53, "HSE06-D3(BJ)": 1.5}, "dipole_e_Å": -0.41}, {"state": "the products on the surface", "energy_eV": -0.84, "lengths_Å": {"W136–O90": 1.8, "F138–Si69": 1.58, "W136–F138": 3.78, "O90–Si69": 4.47}, "height_of_its_W_above_the_undisturbed_layer's_highest_heavy_atom_Å": -1.2, "bonded_neighbours_Å": {"Si69": "F138 1.58, O77 1.59, O76 1.60, O58 1.64", "O90": "H91 1.01, W136 1.80", "W136": "O90 1.80, F142 1.85, F140 1.85, F139 1.86, F137 1.86, F141 1.88", "F138": "Si69 1.58"}, "bader_charges_e": {"Si69": 3.36, "O90": -1.09, "W136": 3.44, "F138": -0.87}, "gap_eV": {"r²SCAN+rVV10": 0.88, "HSE06-D3(BJ)": 1.88}, "dipole_e_Å": -0.33}], "notes_on_the_results": {"doubts": ["Its product is a neutral WHOF₅ with no bond to the face or the layer, which could desorb. That wasn't calculated, so its rate isn't that of anything's staying, and leaves out any escape before that product falls back.", "The search met a form of the layer that lies 0.30 eV below the one that it was given, and its energies count from that."]}}, {"sort": "an attack across the Si–O bond that anchors the inhibitor", "equation": "O–[C₄H₁₂NSi]* + WF₆ → O–WF₅* + [C₄H₁₂NSi]F"}], "rates": {"celsius": [250, 400, 550], "gas_pressure_Pa": 10, "log10_collisions_with_a_site_per_second": [4.1, 4.1, 4.0], "the_whole_molecule": {"vibrations": "estimated", "entropy_of_adsorption_J_per_mol_K_at_400_C_and_1_bar": -146, "desorption": {"log10_rate_constant_per_second": {"r²SCAN+rVV10": [12.5, "at once", "at once"], "rev-vdW-DF2": ["at once", "at once", "at once"], "optB88-vdW": [11.2, 12.2, 12.8], "HSE06-D3(BJ)": [11.7, 12.6, 13.1]}}, "log10_share_of_sites_taken_if_it_did_not_react": {"r²SCAN+rVV10": [-8.3, -9.1, -9.5], "rev-vdW-DF2": [-9.7, -10.1, -10.4], "optB88-vdW": [-7.1, -8.1, -8.8], "HSE06-D3(BJ)": [-7.6, -8.5, -9.1], "spread": [2.6, 2.0, 1.6]}}, "reactions": [{"equation": "O–H* + WF₆ → O–WF₅* + HF", "vibrations": "calculated and from the clean face and estimated", "over_its_transition_state_from_the_bound_molecule": {"log10_prefactor_per_second_at_400_C": 11.2, "arrhenius_activation_energy_eV_at_400_C": {"r²SCAN+rVV10": 0.78, "rev-vdW-DF2": 1.03, "optB88-vdW": 1.08, "HSE06-D3(BJ)": 1.05}, "log10_rate_constant_per_second": {"r²SCAN+rVV10": [3.7, 5.4, 6.4], "rev-vdW-DF2": [1.3, 3.5, 4.9], "optB88-vdW": [0.8, 3.1, 4.6], "HSE06-D3(BJ)": [1.1, 3.3, 4.8], "spread": [2.9, 2.3, 1.8]}}, "log10_reverse_rate_constant_per_second": {"r²SCAN+rVV10": [9.5, 9.9, 10.2], "rev-vdW-DF2": [9.3, 9.8, 10.1], "optB88-vdW": [9.0, 9.5, 9.9], "HSE06-D3(BJ)": [9.5, 9.9, 10.2], "spread": [0.5, 0.4, 0.3]}, "desorption_of_its_by_product": "at once", "log10_chance_that_a_colliding_molecule_reacts_before_it_leaves": {"r²SCAN+rVV10": [-8.8, -7.8, -7.1], "rev-vdW-DF2": [-12.5, -10.7, -9.5], "optB88-vdW": [-10.5, -9.1, -8.2], "HSE06-D3(BJ)": [-10.6, -9.3, -8.3], "spread": [3.7, 2.9, 2.4]}, "log10_rate_per_site_per_second_if_it_were_the_only_reaction": {"r²SCAN+rVV10": [-4.6, -3.7, -3.1], "rev-vdW-DF2": [-8.3, -6.6, -5.5], "optB88-vdW": [-6.3, -5.0, -4.2], "HSE06-D3(BJ)": [-6.5, -5.2, -4.3], "spread": [3.7, 2.9, 2.4]}}, {"equation": "WF₆ → WF₅* + F*", "vibrations": "estimated", "over_its_transition_state_from_the_bound_molecule": {"log10_prefactor_per_second_at_400_C": 10.6, "log10_rate_constant_per_second": {"r²SCAN+rVV10": [-4.9, -1.4, 0.8], "rev-vdW-DF2": [-6.4, -2.6, -0.2], "optB88-vdW": [-5.9, -2.2, 0.1], "HSE06-D3(BJ)": [-7.1, -3.1, -0.6], "spread": [2.2, 1.7, 1.4]}}, "log10_rate_per_site_per_second_if_it_were_the_only_reaction": {"r²SCAN+rVV10": [-13.2, -10.5, -9.1], "rev-vdW-DF2": [-16.0, -12.7, -10.6], "optB88-vdW": [-13.0, -10.4, -8.7], "HSE06-D3(BJ)": [-14.7, -11.7, -9.7], "spread": [3.0, 2.3, 1.9]}}, {"equation": "O–[C₄H₁₂NSi]* + WF₆ → O–WF₅* + [C₄H₁₂NSi]F, where the inhibitor's group is in square brackets", "vibrations": "estimated", "over_its_transition_state_from_the_bound_molecule": {"log10_prefactor_per_second_at_400_C": 11.2, "log10_rate_constant_per_second": {"r²SCAN+rVV10": [-7.5, -3.3, -0.7], "rev-vdW-DF2": [-8.3, -4.0, -1.2], "optB88-vdW": [-9.0, -4.5, -1.7], "HSE06-D3(BJ)": [-10.4, -5.6, -2.5], "spread": [2.9, 2.3, 1.8]}}, "log10_rate_per_site_per_second_if_it_were_the_only_reaction": {"r²SCAN+rVV10": [-15.8, -12.4, -10.2], "rev-vdW-DF2": [-18.0, -14.1, -11.6], "optB88-vdW": [-16.1, -12.7, -10.4], "HSE06-D3(BJ)": [-18.0, -14.1, -11.6], "spread": [2.2, 1.7, 1.4]}}]}}, "run_times": ["annealing of the layer with the learned potential PET-MAD and D3(BJ), 2 runs (135 to 152 atoms): 984 to 1,276 s each on 16 vCPUs (AMD EPYC).", "search for the precursor's poses on the layer with the learned potential PET-MAD and D3(BJ), 2 runs (142 to 159 atoms): 932 to 986 s each on 16 vCPUs (AMD EPYC).", "search for the precursor's reaction in the layer with the learned potential PET-MAD and D3(BJ), 6 runs (142 to 159 atoms): 1,903 to 2,889 s each on 16 vCPUs (AMD EPYC, Intel Xeon).", "r²SCAN+rVV10 relaxation of a molecule in the DFT code, with the learned potential PET-MAD choosing the steps, 4 runs (2 to 19 atoms): 23 to 101 s each on 8 vCPUs (AMD EPYC, Intel Xeon).", "r²SCAN+rVV10 single point of a molecule in the DFT code, with a search for lower electronic states, 4 runs (2 to 19 atoms): 26 to 106 s each on 8 vCPUs (AMD EPYC, Intel Xeon).", "r²SCAN+rVV10 relaxation, with the learned potential PET-MAD choosing the steps, 25 runs (123 to 159 atoms): 41 to 471 s each on 16 vCPUs (AMD EPYC, Intel Xeon).", "anneals by molecular dynamics, and relaxations with a learned potential, and not DFT, 9 runs (142 to 159 atoms): 115 to 208 s each on one shared H100.", "r²SCAN+rVV10 single point, with a search for lower electronic states, 20 runs (123 to 159 atoms): 72 to 531 s each on 16 vCPUs (AMD EPYC, Intel Xeon).", "r²SCAN+rVV10 search for a saddle in the DFT code, with the learned potential PET-MAD choosing the steps, 12 runs (142 to 159 atoms): 81 to 557 s each on 16 vCPUs (AMD EPYC, Intel Xeon).", "rev-vdW-DF2 single point, with a search for lower electronic states, 2 runs (135 to 152 atoms): 61 to 79 s each on 16 vCPUs (AMD EPYC, Intel Xeon).", "optB88-vdW single point, with a search for lower electronic states, 2 runs (135 to 152 atoms): 71 to 90 s each on 16 vCPUs (AMD EPYC).", "HSE06-D3(BJ) single point, with a search for lower electronic states, 2 runs (135 to 152 atoms): 14 to 16 s each on one H200.", "rev-vdW-DF2 single point of a molecule in the DFT code, with a search for lower electronic states, 4 runs (2 to 19 atoms): 18 to 54 s each on 8 vCPUs (AMD EPYC, Intel Xeon).", "optB88-vdW single point of a molecule in the DFT code, with a search for lower electronic states, 4 runs (2 to 19 atoms): 21 to 50 s each on 8 vCPUs (AMD EPYC, Intel Xeon).", "HSE06-D3(BJ) single point of a molecule in the DFT code, with a search for lower electronic states (7 atoms): 13 s on one H200.", "HSE06-D3(BJ) single point of a molecule in the DFT code, with a search for lower electronic states (2 atoms): 21 s on 8 vCPUs (AMD EPYC).", "HSE06-D3(BJ) single point of a molecule in the DFT code, with a search for lower electronic states, 2 runs (19 atoms): 24 to 43 s each on 16 vCPUs (AMD EPYC, Intel Xeon).", "rev-vdW-DF2 single points on 9 structures in the DFT code, with a search for lower electronic states, 2 runs (142 to 159 atoms): 460 to 1,657 s each on 16 vCPUs (AMD EPYC, Intel Xeon).", "optB88-vdW single points on 9 structures in the DFT code, with a search for lower electronic states, 2 runs (142 to 159 atoms): 392 to 1,318 s each on 16 vCPUs (AMD EPYC, Intel Xeon).", "HSE06-D3(BJ) single points on 9 structures in the DFT code, with a search for lower electronic states, 2 runs (142 to 159 atoms): 1,920 to 5,053 s each on 16 vCPUs (AMD EPYC, Intel Xeon).", "r²SCAN+rVV10 force constants by finite differences in the DFT code, 4 runs (135 to 159 atoms): 306 to 2,240 s each on 16 vCPUs (AMD EPYC, Intel Xeon).", "r²SCAN+rVV10 force constants by finite differences in the DFT code (7 atoms): 205 s on 8 vCPUs (AMD EPYC)."]}